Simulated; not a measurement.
{"formula": "La2Y2CSb2", "space_group": "I4/mmm", "property": "optical response and colour of a metal", "method": {"name": "r²SCAN+rVV10", "program": "dft", "known_error": "In our tests on 21 metals, its reflectance near 633 nm missed the measured one by 4 percentage points in the median, but by 19 to 28 in copper, TiN and AuAl₂, and in an earlier test by 38 in VN."}, "notes": ["The spectrum is that of independent particles, without local fields or spin–orbit coupling. The free electrons' damping isn't calculated, but taken as 0.1 eV. The transitions between bands are smeared by 0.1 eV, and their lifetimes, which would smooth peaks and dips, are left out.", "A reflectance is a flat surface's at normal incidence, and the colour is that of its mirror reflection in daylight. They and ε are means over polarisations. The film is free-standing and has that mean ε, and the sunlight is AM1.5G. The sphere is far smaller than the wavelength, and a value for a range is a mean over photon energy. The dip is the lowest clear local minimum from 390 to 750 nm, and its place is only rough.", "These are the figures of the magnetic order that is given, and can change much with that order. The plasma energy and colour can be far off if the moments are false. r²SCAN+rVV10 misplaces the f levels of La, so the transitions from or to them are unreliable.", "The lowest plasmon is taken as the first energy at which ε₁ rises through zero with an ε₂ under 2, or under 5 if that zero is sharp. The strongest peak of energy loss can lie far higher. Over 8 eV ε₁ often grazes zero, so the plasmon can be many eV wide, and another zero could have counted. Its energy hasn't been tested against measurement."], "caution": "The crystal's structure or ground state is in some doubt; see the notes after the results.", "values": {"unscreened_plasma_energy_of_free_electrons_eV": 2.81, "least_unscreened_plasma_energy_over_polarisations_eV": 2.56, "polarisation_of_plasmon_and_onset": "across c", "lowest_plasmon_eV": 13.85, "interband_onset_eV": null, "reflectance_percent": {"450 nm": 37, "550 nm": 35, "633 nm": 30, "650 nm": 30}, "permittivity_at_633_nm": {"ε1": 6.9, "ε2": 7.2}, "dip_in_reflectance": {"wavelength_nm": 700, "reflectance_percent": 29}, "interband_ε2": {"0.5 eV": 39, "0.75 eV": 17, "1 eV": 10, "1.25 eV": 7.8, "1.5 eV": 7.0, "2 eV": 7.3, "3 eV": 9.8, "5 eV": 10}, "colour_CIELAB": {"L*": 65, "a*": -2, "b*": -4, "C*": 4}, "sunlight_absorbed_by_an_opaque_piece_percent": 60, "daylight_through_a_10_nm_film_percent": 43, "width_of_hyperbolic_range_eV": 0.0, "absorption_of_a_small_sphere_in_water_um2_per_um3": {"400 to 700 nm": 14, "700 to 1350 nm": 11}, "mean_interband_ε2_from_800_to_2500_nm": 14}, "structure": {"cell": {"a": 4.819, "c": 16.535}, "sites": [["La", "4e", 0, 0, 0.1634], ["Y", "4c", 0, 0.5, 0], ["C", "2a", 0, 0, 0], ["Sb", "4e", 0, 0, 0.3661]], "relaxed_in": "r²SCAN+rVV10", "starting_structure": "a calculated one from the Alexandria database"}, "ground_state": {"method": "r²SCAN+rVV10", "program": "dft", "energy_above_hull_meV_per_atom": 0, "magnetic_order": "ferromagnetic", "kind_of_order_is_decided_in_this_method": false}, "notes_on_the_results": {"notes": ["The free electrons' plasma energy is 2.81 eV (2.9 across c and 2.6 along c). The plasmon is given for light polarised across c, where the crystal conducts best. That polarisation's ε₁ first rises through zero at 1.40 eV, but with an ε₂ of 7.1 that is too damped to count as a plasmon. The lowest zero that is sharp, or has little loss, is the plasmon at 13.85 eV.", "Up to 8 eV, the mean ε₂ of the transitions between bands has local peaks of 11 at 2.8 eV and 12 at 4.2 eV. For light polarised across c, the ε₂ of the transitions between bands is already over 1 at 0.3 eV, the lowest energy that is looked at, so no onset is given. A clear window, in which it stays under 1 just above the plasmon, is looked for only where the plasmon lies under 5 eV.", "At 633 nm, depending on the polarisation, it reflects 28% across c and 35% along c, a contrast of 7 points.", "Between 0.5 and 5 eV, a small sphere of it in water absorbs with its most prominent peak at 1.33 eV, where its cross-section for each volume is 14 μm² per μm³ and ε is −1.3 + 7.5i for the polarisation that absorbs most. By 5 eV that cross-section has risen further, to 43. The sphere's plasmon needs ε₁ near −3.5 and a small ε₂.", "From 5.05 eV to 5.80 eV, ε₁ is negative for one polarisation and positive for another, and that is the widest of several such stretches. But to count as hyperbolic it has to be larger in size than ε₂ in both, and no such range is 0.05 eV wide. Within that stretch it comes nearest at 5.19 eV, where ε is −1.9 + 9.4i across c and 2.0 + 9.7i along c.", "The remaining notes are on the crystal's structure and ground state.", "The magnetic order is undecided, since the lowest states are too close to rank with confidence. DFT often gives a metal weak moments that the real one lacks, so this one's may not be real."]}, "run_times": {"this_property": ["r²SCAN+rVV10 single point with independent-particle optics (7 atoms, 512 k-points, 87 empty bands, k·p interpolation between the k-points, spin-polarised): 8.5 min on 16 vCPUs (AMD EPYC)."]}}